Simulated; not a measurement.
{"material": "amorphous Al₅₄Ta₄₆ oxide", "family": "amorphous high-κ oxides", "design": {"base": "Al", "second": "Ta", "second_percent": 46, "third": null, "third_percent": 0, "fourth": null, "fourth_percent": 0, "nitrogen": 0}, "nominal_atomic_percent": {"Al": 18.24, "O": 66.22, "Ta": 15.54}, "method": "One cell of this glass, which learned potentials quenched from the melt and DFT then relaxed. One cell's values scatter about the glass's. Springs kept the hot anions from pairing. So fast a quench leaves more disorder than a real glass has, and the composition may really crystallise or unmix. VASP then calculated the cells in r²SCAN+rVV10 at one k-point, without spin. A cell counts as relaxed if no force is over 0.15 eV/Å. A learned potential proposes how the ions follow a strain or a field, and directions in which it slides are pinned. That can leave one cell's modulus a fifth too high. The moduli are Voigt's averages, an upper bound. Neighbours are counted within 1.32 times the cation's usual distance to its three nearest anions, and their means are over the cations. The mean bond length averages each kind of bond's median. The formation energy is from the elements' crystals and molecules, whose runs had their own cutoff and k-meshes, with no correction. The electrons' responses are plain r²SCAN's. The spectrum is of independent electrons on a finer mesh, with the empty bands raised by HSE06's shift. Tauc's line is fitted where α is 30,000 to 200,000 per cm, and no gap is given where it ends well below the cells' lowest transitions. The index is at 633 nm, from ε∞ in a finite field, with that spectrum's dispersion.", "check_against_measurements": {"summary": "Against measurements on dense films and bulk glasses of oxides and oxynitrides, this method's mean error, and its root-mean-square error in a change, were: density 1% low and 5% (45 cases); Young's modulus 18% low and 21% (29 cases); index 1% high and 3% (34 cases); dielectric constant κ 3% low and 37% (76 cases); Tauc gap 13% low and 23% (31 cases, and 1 with no value). Over amorphous materials of all sorts, they were 1% high and 2% for 50 bond lengths, and 1% high and 13% for 53 coordination numbers. No formation energy or thermal conductivity was compared.", "properties": {"density": {"bar": "met", "least_change_taken_as_resolved": "12%"}, "Young's modulus": {"bar": "missed, with an error in a change of 21% (23% among films), against a bar of 11% and 64% for predicting no change", "least_change_taken_as_resolved": "26%"}, "refractive index": {"bar": "missed, with an error in a change of 4.1% among films, against a bar of 3.5% and 19% for predicting no change", "least_change_taken_as_resolved": "7%"}, "dielectric constant κ": {"bar": "missed, with an error in a change of 37% (45% among films), against a bar of 15% and 90% for predicting no change", "least_change_taken_as_resolved": "57%"}, "Tauc gap": {"bar": "missed, with an error in a change of 23%, against a bar of 9% and 39% for predicting no change", "least_change_taken_as_resolved": "26%"}, "mean bond length": {"bar": "missed, with an error in a change of 2.7% among films, against a bar of 2% and 22% for predicting no change", "least_change_taken_as_resolved": "4%"}, "mean coordination number": {"bar": "missed, with an error in a change of 13% (15% among films), against a bar of 10% and 69% for predicting no change", "least_change_taken_as_resolved": "17%"}}}, "atoms_in_the_cell": {"Al": 19, "O": 66, "Ta": 15}, "density_g_per_cm3": 5.387, "youngs_modulus_gpa": 106.807, "mean_coordination": 4.794, "mean_bond_length_angstrom": 1.862, "formation_energy_ev_per_atom": -3.104, "bulk_modulus_gpa": 92.476, "shear_modulus_gpa": 40.844, "failures": [], "structure_from_the_learned_potential": {"cubic_cell_side_angstrom": 10.979, "positions_angstrom": {"Al": [[9.006, 8.975, 8.586], [2.836, 8.193, 6.488], [6.101, 10.602, 2.206], [0.856, 10.639, 1.724], [6.492, 9.074, 0.003], [6.493, 2.811, 1.297], [6.739, 10.894, 8.572], [2.506, 6.856, 2.298], [7.329, 5.759, 10.658], [4.819, 6.786, 5.021], [5.555, 3.982, 9.406], [0.279, 9.933, 4.71], [10.299, 5.439, 9.655], [0.169, 7.502, 7.271], [3.426, 9.519, 1.052], [8.738, 10.111, 6.144], [3.073, 5.172, 7.371], [10.142, 1.932, 5.514], [10.817, 7.086, 3.965]], "O": [[1.753, 7.744, 7.929], [2.524, 0.1, 1.046], [4.002, 3.332, 10.103], [10.261, 8.729, 3.975], [2.646, 6.307, 0.527], [3.326, 6.526, 6.261], [6.13, 9.381, 9.259], [7.438, 10.414, 0.77], [1.385, 10.599, 3.436], [2.726, 8.887, 10.582], [4.122, 8.518, 5.01], [9.26, 6.201, 4.309], [9.13, 1.996, 7.006], [3.77, 6.174, 3.392], [6.479, 5.567, 9.041], [6.352, 2.881, 5.622], [0.87, 1.844, 5.044], [8.168, 2.305, 1.006], [7.953, 5.076, 6.543], [7.933, 7.641, 8.371], [6.566, 7.347, 10.819], [10.339, 0.477, 1.393], [9.05, 6.143, 10.744], [7.446, 0.155, 5.386], [5.137, 9.643, 0.949], [4.211, 7.188, 9.113], [10.398, 3.798, 5.71], [5.08, 4.94, 5.09], [3.694, 9.369, 7.487], [8.155, 8.571, 5.553], [0.886, 6.552, 2.741], [3.582, 2.805, 4.179], [3.207, 4.148, 1.717], [0.278, 6.723, 5.682], [3.401, 0.368, 5.532], [5.605, 0.608, 7.451], [9.255, 9.162, 10.327], [10.232, 8.933, 7.378], [4.617, 4.388, 7.788], [4.498, 10.704, 3.114], [9.773, 1.345, 9.766], [5.962, 3.835, 2.652], [3.747, 0.429, 9.491], [8.215, 10.357, 7.833], [1.892, 2.476, 0.139], [7.324, 1.121, 9.682], [10.359, 6.011, 7.876], [6.372, 6.998, 4.06], [8.974, 2.218, 4.201], [9.288, 4.025, 9.163], [10.146, 0.041, 5.519], [0.398, 9.019, 1.178], [2.616, 1.696, 7.487], [2.944, 8.598, 2.473], [1.689, 9.142, 5.481], [6.494, 4.17, 0.034], [5.132, 1.71, 0.848], [0.507, 4.586, 10.702], [8.902, 7.688, 1.973], [6.622, 1.259, 2.768], [0.342, 7.087, 10.139], [6.723, 3.194, 8.244], [2.414, 5.28, 9.065], [5.815, 6.743, 6.749], [7.057, 9.455, 3.134], [2.227, 4.049, 6.339]], "Ta": [[3.21, 9.916, 4.119], [6.175, 4.476, 6.622], [2.417, 7.312, 9.739], [7.266, 1.682, 4.471], [8.555, 2.433, 8.678], [4.284, 4.285, 3.251], [3.833, 0.207, 7.539], [2.303, 4.357, 10.866], [2.466, 2.346, 5.685], [7.909, 7.972, 3.811], [6.091, 7.383, 8.505], [8.835, 0.757, 0.32], [9.728, 5.403, 6.027], [10.055, 7.904, 0.518], [3.508, 1.528, 10.955]]}}, "structure_relaxed_by_dft": {"cubic_cell_side_angstrom": 10.97, "positions_angstrom": {"Al": [[9.008, 8.979, 8.57], [2.855, 8.19, 6.481], [6.102, 10.595, 2.204], [0.853, 10.629, 1.736], [6.498, 9.069, 0.01], [6.499, 2.795, 1.311], [6.727, 10.895, 8.564], [2.517, 6.849, 2.294], [7.314, 5.748, 10.645], [4.796, 6.764, 5.009], [5.54, 3.97, 9.407], [0.271, 9.911, 4.723], [10.295, 5.442, 9.643], [0.192, 7.495, 7.259], [3.426, 9.518, 1.04], [8.684, 10.134, 6.113], [3.062, 5.152, 7.369], [10.123, 1.93, 5.495], [10.802, 7.07, 3.952]], "O": [[1.77, 7.757, 7.922], [2.518, 0.1, 1.068], [3.982, 3.336, 10.098], [10.244, 8.714, 3.972], [2.657, 6.31, 0.531], [3.324, 6.514, 6.274], [6.129, 9.381, 9.257], [7.433, 10.412, 0.777], [1.374, 10.579, 3.446], [2.707, 8.893, 10.57], [4.107, 8.495, 4.999], [9.25, 6.187, 4.307], [9.115, 1.982, 6.988], [3.759, 6.167, 3.399], [6.453, 5.568, 9.03], [6.375, 2.915, 5.634], [0.861, 1.825, 5.029], [8.181, 2.324, 0.983], [7.966, 5.08, 6.58], [7.934, 7.638, 8.359], [6.559, 7.342, 10.801], [10.336, 0.485, 1.396], [9.034, 6.152, 10.714], [7.397, 0.176, 5.363], [5.137, 9.634, 0.945], [4.215, 7.194, 9.114], [10.393, 3.778, 5.708], [5.061, 4.931, 5.095], [3.762, 9.341, 7.466], [8.122, 8.579, 5.547], [0.889, 6.55, 2.726], [3.601, 2.777, 4.182], [3.213, 4.135, 1.72], [0.285, 6.723, 5.668], [3.393, 0.358, 5.532], [5.606, 0.641, 7.45], [9.232, 9.171, 10.317], [10.243, 8.921, 7.38], [4.602, 4.369, 7.793], [4.512, 10.7, 3.118], [9.776, 1.326, 9.735], [5.979, 3.818, 2.676], [3.743, 0.41, 9.498], [8.19, 10.345, 7.809], [1.88, 2.475, 0.15], [7.324, 1.117, 9.679], [10.392, 5.999, 7.873], [6.359, 6.971, 4.054], [8.959, 2.213, 4.177], [9.295, 4.026, 9.146], [10.114, 0.037, 5.503], [0.385, 9.023, 1.173], [2.616, 1.691, 7.488], [2.946, 8.592, 2.458], [1.691, 9.141, 5.491], [6.482, 4.163, 0.042], [5.143, 1.712, 0.817], [0.496, 4.605, 10.715], [8.884, 7.665, 1.973], [6.624, 1.268, 2.728], [0.34, 7.093, 10.123], [6.727, 3.199, 8.258], [2.402, 5.281, 9.059], [5.811, 6.719, 6.74], [7.056, 9.44, 3.121], [2.21, 4.037, 6.334]], "Ta": [[3.207, 9.909, 4.109], [6.174, 4.508, 6.644], [2.415, 7.309, 9.73], [7.239, 1.712, 4.45], [8.558, 2.43, 8.665], [4.292, 4.273, 3.269], [3.839, 0.201, 7.546], [2.294, 4.349, 10.87], [2.459, 2.33, 5.68], [7.898, 7.954, 3.806], [6.088, 7.396, 8.497], [8.835, 0.756, 0.316], [9.733, 5.391, 6.033], [10.041, 7.896, 0.512], [3.5, 1.522, 10.957]]}}, "run_times": ["melt and quench on the learned potential PET-MAD-S 1.6 (with VASP's single points, to correct its pressure), 6 runs (100 to 101 atoms): 5,071 to 5,783 s each on 4 vCPUs (AMD EPYC).", "r²SCAN+rVV10 relaxation in VASP, 6 runs (100 to 101 atoms): 364 to 893 s each on 16 vCPUs (AMD EPYC, Intel Xeon).", "r²SCAN response to a field in VASP, 4 runs (100 to 101 atoms): 1,147 to 2,173 s each on 16 vCPUs (AMD EPYC, Intel Xeon).", "r²SCAN+rVV10 force constants in VASP, 4 runs (100 to 101 atoms): 741 to 836 s each on 16 vCPUs (AMD EPYC, Intel Xeon).", "r²SCAN+rVV10 elastic constants in VASP, 6 runs (100 to 101 atoms): 642 to 1,228 s each on 16 vCPUs (AMD EPYC, Intel Xeon).", "HSE06 levels in VASP, 4 runs (100 to 101 atoms): 156 to 222 s each on 16 vCPUs (AMD EPYC, Intel Xeon).", "r²SCAN optical spectrum in VASP, 4 runs (100 to 101 atoms): 575 to 915 s each on 16 vCPUs (AMD EPYC)."]}